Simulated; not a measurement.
{"material": "amorphous Ga₄₃Sn₄₀Zn₁₇ oxide", "family": "amorphous oxide semiconductors", "design": {"base": "Ga", "second": "Sn", "second_percent": 40, "third": "Zn", "third_percent": 17, "fourth": null, "fourth_percent": 0}, "nominal_atomic_percent": {"Ga": 16.44, "O": 61.76, "Sn": 15.3, "Zn": 6.5}, "method": "One cell of this glass, which learned potentials quenched from the melt and DFT then relaxed. One cell's values scatter about the glass's. Springs kept the hot anions from pairing. So fast a quench leaves more disorder than a real glass has, and the composition may really crystallise or unmix. VASP then calculated the cells in r²SCAN+rVV10 at one k-point, without spin. A cell counts as relaxed if no force is over 0.15 eV/Å. A learned potential proposes how the ions follow a strain or a field, and directions in which it slides are pinned. That can leave one cell's modulus a fifth too high. The moduli are Voigt's averages, an upper bound. Neighbours are counted within 1.32 times the cation's usual distance to its three nearest anions, and their means are over the cations. The mean bond length averages each kind of bond's median. The formation energy is from the elements' crystals and molecules, whose runs had their own cutoff and k-meshes, with no correction. The electrons' responses are plain r²SCAN's. ε∞ is from our DFT code, by perturbation theory on a 3×3×3 mesh, with the cells as VASP had relaxed them. The ions' part of κ is VASP's, with Born charges from a finite field at one k-point. The spectrum is VASP's, of independent electrons on a 3×3×3 mesh, with the empty bands raised by HSE06's shift. Tauc's line is fitted where α is 30,000 to 200,000 per cm, and no gap is given where it ends well below the cells' lowest transitions. The index is at 633 nm, from our DFT code's ε∞, with that spectrum's dispersion.", "check_against_measurements": {"summary": "Against measurements on dense films and bulk glasses of oxides and oxynitrides, this method's mean error, and its root-mean-square error in a change, were: density 1% low and 5% (45 cases); Young's modulus 18% low and 21% (29 cases); index 1% high and 3% (34 cases); dielectric constant κ 3% low and 37% (76 cases); Tauc gap 13% low and 23% (31 cases, and 1 with no value). Over amorphous materials of all sorts, they were 1% high and 2% for 50 bond lengths, and 1% high and 13% for 53 coordination numbers. No formation energy or thermal conductivity was compared. Those cases had ε∞ from VASP's finite field at one k-point, so the index and κ with our DFT code's ε∞ haven't been compared with measurements.", "properties": {"density": {"bar": "met", "least_change_taken_as_resolved": "12%"}, "Young's modulus": {"bar": "missed, with an error in a change of 21% (23% among films), against a bar of 11% and 64% for predicting no change", "least_change_taken_as_resolved": "26%"}, "refractive index": {"bar": "missed, with an error in a change of 4.1% among films, against a bar of 3.5% and 19% for predicting no change", "least_change_taken_as_resolved": "7%"}, "dielectric constant κ": {"bar": "missed, with an error in a change of 37% (45% among films), against a bar of 15% and 90% for predicting no change", "least_change_taken_as_resolved": "57%"}, "mean bond length": {"bar": "missed, with an error in a change of 2.7% among films, against a bar of 2% and 22% for predicting no change", "least_change_taken_as_resolved": "4%"}, "mean coordination number": {"bar": "missed, with an error in a change of 13% (15% among films), against a bar of 10% and 69% for predicting no change", "least_change_taken_as_resolved": "17%"}}}, "atoms_in_the_cell": {"Ga": 16, "O": 60, "Sn": 15, "Zn": 6}, "density_g_per_cm3": 5.954, "youngs_modulus_gpa": 115.369, "mean_coordination": 5.108, "mean_bond_length_angstrom": 1.987, "formation_energy_ev_per_atom": -1.831, "static_dielectric_constant": 14.013, "refractive_index": 2.041, "bulk_modulus_gpa": 110.169, "shear_modulus_gpa": 43.52, "electronic_dielectric_constant": 4.001, "hse06_gap_between_levels_at_gamma_ev": 2.942, "failures": [], "structure_from_the_learned_potential": {"cubic_cell_side_angstrom": 10.608, "positions_angstrom": {"Ga": [[5.932, 1.167, 1.369], [3.25, 10.005, 2.864], [8.446, 0.146, 2.677], [1.483, 3.821, 10.415], [1.414, 3.552, 5.652], [4.339, 10.004, 7.698], [9.267, 4.954, 1.049], [6.216, 2.983, 5.34], [8.632, 4.121, 8.926], [5.384, 3.388, 10.219], [1.544, 9.161, 8.903], [0.527, 8.726, 4.913], [6.341, 5.026, 7.71], [4.016, 6.198, 8.792], [9.023, 2.185, 0.501], [1.994, 6.925, 0.477]], "O": [[1.742, 2.57, 8.948], [0.128, 8.292, 3.189], [5.362, 2.941, 1.424], [6.64, 1.224, 5.619], [3.269, 8.202, 1.671], [9.34, 2.462, 9.233], [3.848, 6.687, 4.3], [4.426, 0.142, 1.231], [6.721, 0.665, 2.937], [2.821, 10.189, 9.78], [2.248, 5.695, 1.864], [6.722, 7.147, 3.682], [8.186, 10.512, 7.693], [5.805, 6.023, 6.204], [5.463, 9.609, 9.071], [6.827, 4.02, 9.365], [7.967, 7.557, 7.442], [0.449, 7.801, 8.171], [8.972, 5.671, 9.874], [7.824, 6.264, 1.428], [0.25, 4.448, 6.991], [5.539, 3.473, 6.993], [7.297, 1.167, 0.151], [3.963, 0.788, 4.045], [1.546, 5.547, 9.801], [0.169, 10.474, 8.634], [9.294, 2.258, 6.51], [7.449, 9.395, 4.992], [8.885, 6.536, 4.93], [1.265, 1.758, 6.171], [10.04, 9.499, 6.108], [5.102, 3.699, 4.014], [4.082, 4.412, 9.248], [4.842, 9.096, 3.358], [2.704, 9.149, 7.365], [5.087, 5.383, 1.922], [7.645, 3.839, 4.537], [8.14, 4.771, 7.292], [8.689, 9.029, 1.989], [9.477, 0.612, 4.056], [2.273, 9.425, 4.681], [2.487, 4.242, 4.0], [1.277, 6.978, 5.209], [3.959, 1.007, 6.945], [4.546, 1.882, 9.555], [9.682, 0.667, 1.315], [2.684, 3.011, 1.001], [5.857, 7.984, 0.797], [0.803, 8.357, 0.169], [10.137, 5.96, 2.371], [8.348, 8.759, 9.807], [3.286, 7.509, 9.805], [5.893, 6.456, 8.934], [1.798, 0.081, 1.964], [8.125, 3.523, 1.479], [3.113, 6.392, 7.201], [0.102, 4.192, 4.409], [10.488, 3.571, 0.646], [3.025, 3.853, 6.461], [4.992, 9.031, 6.117]], "Sn": [[8.59, 0.458, 5.796], [0.137, 1.762, 7.895], [4.306, 9.071, 0.047], [3.731, 2.749, 7.932], [8.685, 7.28, 2.991], [3.722, 3.977, 2.428], [3.214, 7.88, 5.81], [4.961, 7.251, 2.616], [7.35, 7.087, 10.221], [0.188, 9.59, 1.586], [9.187, 4.442, 5.655], [7.097, 7.47, 5.696], [5.678, 10.397, 4.585], [9.362, 8.861, 7.991], [1.162, 5.766, 3.552]], "Zn": [[2.944, 1.209, 0.253], [4.217, 5.017, 5.385], [1.082, 5.988, 7.873], [6.721, 4.171, 2.676], [7.228, 10.456, 9.374], [2.657, 0.654, 5.492]]}}, "structure_relaxed_by_dft": {"cubic_cell_side_angstrom": 10.582, "positions_angstrom": {"Ga": [[5.904, 1.165, 1.369], [3.226, 9.99, 2.854], [8.421, 0.145, 2.668], [1.497, 3.81, 10.383], [1.408, 3.52, 5.622], [4.325, 9.975, 7.699], [9.24, 4.946, 1.051], [6.19, 2.981, 5.33], [8.659, 4.141, 8.89], [5.407, 3.369, 10.202], [1.556, 9.106, 8.883], [0.519, 8.714, 4.894], [6.325, 5.014, 7.715], [3.99, 6.172, 8.774], [8.992, 2.188, 0.492], [2.001, 6.909, 0.481]], "O": [[1.749, 2.538, 8.931], [0.148, 8.275, 3.162], [5.342, 2.937, 1.441], [6.627, 1.222, 5.608], [3.245, 8.164, 1.657], [9.324, 2.458, 9.194], [3.811, 6.659, 4.271], [4.4, 0.131, 1.237], [6.697, 0.665, 2.937], [2.854, 10.176, 9.703], [2.231, 5.657, 1.855], [6.688, 7.117, 3.687], [8.181, 10.507, 7.679], [5.779, 6.011, 6.199], [5.48, 9.557, 9.047], [6.852, 4.03, 9.366], [7.927, 7.571, 7.448], [0.445, 7.765, 8.131], [8.977, 5.694, 9.855], [7.779, 6.239, 1.436], [0.244, 4.419, 6.981], [5.531, 3.453, 7.0], [7.268, 1.191, 0.145], [3.951, 0.808, 4.022], [1.581, 5.535, 9.756], [0.182, 10.441, 8.635], [9.27, 2.264, 6.479], [7.441, 9.374, 4.961], [8.854, 6.537, 4.936], [1.251, 1.727, 6.153], [10.015, 9.484, 6.101], [5.065, 3.693, 4.021], [4.084, 4.386, 9.238], [4.819, 9.071, 3.357], [2.693, 9.119, 7.321], [5.052, 5.37, 1.907], [7.617, 3.846, 4.52], [8.126, 4.794, 7.269], [8.65, 8.992, 1.987], [9.478, 0.606, 4.038], [2.274, 9.404, 4.645], [2.468, 4.216, 3.997], [1.263, 6.962, 5.205], [3.965, 0.997, 6.919], [4.567, 1.854, 9.538], [9.649, 0.656, 1.29], [2.675, 2.988, 1.007], [5.846, 7.965, 0.804], [0.803, 8.336, 0.144], [10.103, 5.951, 2.375], [8.347, 8.757, 9.808], [3.264, 7.523, 9.749], [5.871, 6.449, 8.929], [1.782, 0.08, 1.913], [8.101, 3.512, 1.496], [3.11, 6.364, 7.163], [0.088, 4.179, 4.385], [10.465, 3.568, 0.634], [3.009, 3.827, 6.464], [5.005, 8.986, 6.102]], "Sn": [[8.574, 0.462, 5.775], [0.135, 1.745, 7.875], [4.307, 9.05, 0.045], [3.731, 2.723, 7.927], [8.643, 7.256, 2.999], [3.709, 3.953, 2.432], [3.211, 7.856, 5.783], [4.945, 7.232, 2.608], [7.341, 7.082, 10.197], [0.169, 9.558, 1.56], [9.16, 4.438, 5.636], [7.051, 7.473, 5.705], [5.658, 10.377, 4.576], [9.348, 8.85, 7.988], [1.158, 5.753, 3.55]], "Zn": [[2.904, 1.19, 0.258], [4.189, 5.006, 5.4], [1.093, 5.965, 7.825], [6.702, 4.194, 2.676], [7.211, 10.457, 9.345], [2.65, 0.639, 5.481]]}}, "run_times": ["r²SCAN response to a field in our DFT code, 4 runs (97 to 99 atoms): 25 to 28 s each on one H100."]}